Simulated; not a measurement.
{"formula": "SrPdO(PO4)", "space_group": "C2/c", "property": "plasma frequency and Fermi velocity", "method": {"name": "r²SCAN", "program": "The DFT code and BoltzTraP2 26.3.1", "known_error": "In our tests on 28 metals, its plasma frequencies missed the measured ones by 13% in the median and were mostly too high, most of all in the magnets Fe and FeSn, at 1.7 and 2.6 times the measured."}, "notes": ["BoltzTraP2 interpolated the bands from 12880 irreducible k-points. The sums over the Fermi surface are at 300 K, without spin–orbit coupling. The plasma frequency is Drude's, unscreened. All electrons are taken to have one mean free path λ, which isn't calculated. Correlations that make electrons heavier are left out."], "caution": "Some of these results are doubtful; see the notes after them.", "values": {"plasma_frequency_eV": 1.72, "rms_fermi_velocity_1e5_m_per_s": 2.17, "resistivity_times_mean_free_path_1e-16_ohm_m2": 48.5, "lowest_plasma_frequency_eV": 0.3, "highest_plasma_frequency_eV": 2.93, "resistivity_times_mean_free_path_along_best_axis_1e-16_ohm_m2": 18.2, "resistivity_times_mean_free_path_along_worst_axis_1e-16_ohm_m2": 588}, "structure": {"cell": {"a": 6.45, "b": 10.47, "c": 6.745, "beta": 114.03}, "sites": [["Sr", "4e", 0, 0.3327, 0.25], ["Pd", "4a", 0, 0, 0], ["P", "4e", 0, 0.6495, 0.25], ["O", "4e", 0, 0.0797, 0.25], ["O", "8f", 0.1188, 0.2702, 0.64], ["O", "8f", 0.1703, 0.4413, 0.9274]], "relaxed_in": "r²SCAN", "starting_structure": "a calculated one from the Alexandria database"}, "ground_state": {"method": "r²SCAN", "program": "dft", "energy_above_hull_meV_per_atom": 96, "magnetic_order": "none"}, "notes_on_the_results": {"notes": ["The plasma frequency is 2.93 eV along c, 0.49 along b and 0.30 normal to the bc plane, with a root mean square of 1.72. On their own k-mesh, these sums have 0.31 states per eV and atom at the Fermi level.", "The resistivity times λ is 18.2 × 10⁻¹⁶ Ω m² along c, 188 along b and 588 normal to the bc plane, with a harmonic mean of 48.5.", "Its free electrons move almost only along one direction. Such a metal often opens a gap by a Peierls distortion, which needs a larger cell or less symmetry than the relaxation allows."]}, "run_times": {"this_property": ["r²SCAN single point with band energies, 41 runs (16 atoms, 216 k-points): from 15 s to 34 s (both of those: bands at 678 k-points) on 16 vCPUs (AMD EPYC), summing to 15 min.", "BoltzTraP2, band interpolation and Boltzmann transport, 4 runs (16 atoms, 6 bands): from 4 s (109 irreducible k-points) to 17 s (2,090 irreducible k-points) on 4 vCPUs (AMD EPYC), summing to 30 s.", "BoltzTraP2, band interpolation and Boltzmann transport, 2 runs (16 atoms, 6 bands): 2.3 min (6,062 irreducible k-points) and 8.9 min (12,880 irreducible k-points) on 32 vCPUs.", "Together these used 10 vCPU-hours."]}}